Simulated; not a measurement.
{"formula": "YNb6Sn6", "space_group": "P6/mmm", "property": "surface energy and work function", "of": {"face": "(1 0 -1 1)", "termination": "2 Sn, with 3 Nb at 0.35 Å beneath it as cut"}, "method": {"name": "r²SCAN on a slab", "program": "dft", "known_error": "In our r²SCAN tests, work functions were 0.2 eV too low on average and up to 0.7 (37 faces of 16 crystals), and five elements' mean surface energies within 21% of measurement; compounds' are untested."}, "notes": ["The surface stress is rough: in our test on one face of a metal, it went from 0.8 to 1.9 N/m with the mesh and the thickness.", "The cut breaks 16.0 Nb–Sn (2.92 to 2.98 Å), 6.4 Nb–Nb (2.89 Å), 6.4 Sn–Sn (3.34 to 3.36 Å) and 3.2 Y–Sn (3.34 Å) bonds per nm², for the two new faces together.", "The slab is bare and stoichiometric. A learned potential (PET-OMat) chose its cut and starting positions, from which r²SCAN relaxed it. A reconstruction may have been missed, and no other thickness was tried.", "The values leave out spin–orbit coupling."], "values": {"surface_energy_J_per_m2": 1.59, "work_function_eV": 4.33, "tensile_surface_stress_averaged_over_directions_N_per_m": 2.1, "outer_atoms_move_out_from_slab_middle_A": {"Sn": 0.0}}, "structure": {"cell": {"a": 5.779, "c": 9.613}, "sites": [["Y", "1a", 0, 0, 0], ["Nb", "6i", 0.5, 0, 0.2496], ["Sn", "2c", "1/3", "2/3", 0], ["Sn", "2d", "1/3", "2/3", 0.5], ["Sn", "2e", 0, 0, 0.3252]], "relaxed_in": "r²SCAN", "starting_structure": "a measured one from the Crystallography Open Database", "slab": {"atoms": 39, "thickness_A": 13.3, "surface_cell": {"a": 5.78, "b": 11.22, "gamma": 75.1}}}, "ground_state": {"method": "r²SCAN", "program": "dft", "energy_above_hull_meV_per_atom": 0, "magnetic_order": "none"}, "run_times": {"this_property": ["The learned potential PET-OMat, first guess at the structure, which DFT may not use (13 atoms): 9 s on 4 vCPUs (AMD EPYC).", "The learned potential PET-OMat, screening and relaxations of candidate slabs, 3 runs (at most 112 atoms): from 59 s (1 face) to 4.1 min (12 faces) on 16 vCPUs, summing to 6.3 min.", "r²SCAN relaxation in a fixed cell, 4 runs (cell with vacuum): from 20 s (26 atoms, 49 k-points, 4 steps) to 75 s (52 atoms, 28 k-points, 5 steps) on 16 vCPUs (AMD EPYC), summing to 3.6 min.", "r²SCAN single point, 8 runs: from 10 s (13 atoms, 700 k-points) to 99 s (52 atoms, 60 k-points, cell with vacuum) on 16 vCPUs, summing to 6.7 min.", "Together these used 4.4 vCPU-hours.", "These runs were for 4 cuts of its faces together."]}}